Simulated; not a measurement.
{"formula": "CaMgNi4", "space_group": "F-43m", "property": "surface energy and work function", "of": {"face": "(1 0 0)", "termination": "half a plane of Ca, with 2 Ni at 0.86 Å beneath it as cut"}, "method": {"name": "r²SCAN on a slab", "program": "dft", "known_error": "In our r²SCAN tests on four faces of Fe and Ni, work functions were 0.25 to 1.0 eV too low, and Fe's mean surface energy matched measurement; other magnets' are untested."}, "notes": ["The slab was started in the crystal's magnetic order, and no other was tried at the face.", "The surface stress is rough: in our test on one face of a metal, it went from 0.8 to 1.9 N/m with the mesh and the thickness.", "The moments are sizes, for each element's outermost atoms, however deep those lie. Each is within a sphere whose radius is about 0.4 of its atom's shortest bond, so a change in that bond at the face changes the value by that alone.", "The cut leaves half of one plane on each side, and a face that ends in a whole plane can have very different values.", "The cut breaks 24.9 Ca–Ni (2.88 Å), 16.6 Mg–Ni (2.88 Å), 16.6 Ni–Ni (2.44 Å) and 8.3 Ca–Mg (3.01 Å) bonds per nm², for the two new faces together.", "The slab is bare and stoichiometric. A learned potential (PET-OMat) chose its cut and starting positions, from which r²SCAN relaxed it. A reconstruction may have been missed, and no other thickness was tried."], "caution": "The crystal's structure or ground state is in some doubt; see the notes after the results.", "structure": {"cell": {"a": 6.946}, "sites": [["Ca", "4a", 0, 0, 0], ["Mg", "4c", 0.25, 0.25, 0.25], ["Ni", "16e", 0.6242, 0.6242, 0.6242]], "relaxed_in": "r²SCAN", "starting_structure": "a calculated one from the Materials Project", "slab": {"atoms": 36, "thickness_A": 10.4, "surface_cell": {"a": 6.95, "b": 6.95, "gamma": 90.0}}}, "values": {"surface_energy_J_per_m2": 1.54, "work_function_eV": 2.9, "tensile_surface_stress_averaged_over_directions_N_per_m": 2.0, "outer_atoms_move_out_from_slab_middle_A": {"Ca": 0.15}, "moment_within_spheres_of_topmost_atoms_μB": {"Ni": 0.51}, "their_moment_within_spheres_in_the_crystal_μB": {"Ni": 0.39}}, "ground_state": {"method": "r²SCAN", "program": "dft", "energy_above_hull_meV_per_atom": 7, "magnetic_order": "ferromagnetic"}, "notes_on_the_results": {"notes": ["Another cut of this face gives 1.54 J/m², as the mean of its two sides.", "Another cut of this face gives 1.55 J/m², as the mean of its two sides.", "The remaining notes are on the crystal's structure and ground state.", "DFT often gives a metal weak moments that the real one lacks, so this one's may not be real."]}, "run_times": {"this_property": ["The learned potential PET-OMat, first guess at the structure, which DFT may not use (6 atoms): 14 s on 4 vCPUs (Intel Xeon).", "The learned potential PET-OMat, screening and relaxations of candidate slabs, 3 runs (at most 96 atoms): from 33 s (1 face) to 1.9 min (7 faces) on 16 vCPUs, summing to 3.1 min.", "r²SCAN relaxation in a fixed cell, 7 runs (spin-polarised, cell with vacuum, 4 steps): from 29 s (18 atoms, 64 k-points) to 4.1 min (36 atoms, 40 k-points) on 16 vCPUs (AMD EPYC), summing to 18 min.", "r²SCAN single point, 11 runs (spin-polarised): from 52 s (18 atoms, 121 k-points, cell with vacuum) to 5.0 min (36 atoms, 66 k-points, cell with vacuum) on 16 vCPUs (AMD EPYC), summing to 29 min.", "r²SCAN single point, 2 runs (6 atoms, spin-polarised): 2.6 min (2,057 k-points) and 2.8 min (2,299 k-points) on 4 vCPUs (AMD EPYC).", "Together these used 14 vCPU-hours.", "These runs were for 7 cuts of its faces together."]}}